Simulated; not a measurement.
{"formula": "BaInO3", "space_group": "Pm-3m", "property": "phonon spectrum", "method": {"name": "harmonic phonons by finite displacements in r²SCAN", "program": "Our DFT code for the forces and phonopy 4.13 for the interpolation, with our own scripts for the force constants and sums", "known_error": "In our tests of r²SCAN, 11 of 136 crystals with a measured structure had an imaginary mode, and in 7 crystals whose lowest mode was at 20i to 73i cm⁻¹, VASP's lay within 9 cm⁻¹ of it."}, "notes": ["The force constants are from frozen waves at 5 distinct wavevectors, on a superlattice that is at least 11 Å across. The softest waves were calculated again with more k-points.", "The electrons are smeared by 0.15 eV, which weakens any anomaly that comes from the Fermi surface.", "The zone's boundary is listed only where a wave doubles the cell.", "The k-points can move a metal's low modes far: in our tests a denser mesh raised one by half in one metal, and made a large imaginary one real in another.", "The spectrum is that of this magnetic state, and weak moments that the real metal lacks could hide an instability.", "The dispersion's lines are in the reciprocal axes of the conventional cell, and run from Γ up to the wave that doubles the primitive cell. A point with * is interpolated, which is least sure for the lowest branches, and can make a real mode imaginary.", "A negative frequency is an imaginary one.", "The remaining notes are on the crystal's structure and ground state.", "r²SCAN can give a metal moments that are too large, or that the real one lacks, and can choose the wrong order."], "caution": "Some of these results are doubtful; see the notes after them.", "values": {"has_imaginary_modes": true, "most_imaginary_frequency_cm-1": -28, "most_imaginary_at": "R", "highest_frequency_cm-1": 658, "optical_frequencies_at_gamma_cm-1": [103, 103, 103, 155, 155, 155, 201, 201, 201, 595, 595, 595], "frequencies_at_zone_boundary_cm-1": {"R": [-28, -28, -28, 93, 93, 93, 184, 184, 184, 266, 266, 266, 420, 420, 658], "M": [59, 68, 85, 85, 130, 142, 142, 178, 178, 192, 192, 315, 428, 583, 589], "X": [73, 73, 90, 99, 99, 144, 155, 155, 192, 199, 199, 225, 500, 588, 588]}, "dispersion_cm-1": {"(ζ, 0, 0)": {"ζ = 0": [0, 0, 0, 103, 103, 103, 155, 155, 155, 201, 201, 201, 595, 595, 595], "ζ = 1/8*": [24, 24, 50, 102, 102, 114, 153, 156, 156, 200, 200, 203, 583, 595, 595], "ζ = 1/4*": [47, 47, 76, 101, 101, 149, 149, 158, 158, 199, 199, 207, 553, 593, 593], "ζ = 3/8*": [65, 65, 87, 100, 100, 146, 157, 157, 183, 199, 199, 215, 517, 589, 589], "ζ = 1/2": [73, 73, 90, 99, 99, 144, 155, 155, 192, 199, 199, 225, 500, 588, 588]}, "(ζ, ζ, 0)": {"ζ = 0": [0, 0, 0, 103, 103, 103, 155, 155, 155, 201, 201, 201, 595, 595, 595], "ζ = 1/8*": [34, 44, 60, 102, 110, 117, 144, 157, 165, 192, 199, 213, 577, 590, 594], "ζ = 1/4*": [60, 71, 81, 105, 107, 134, 154, 165, 176, 181, 193, 246, 527, 584, 592], "ζ = 3/8*": [68, 70, 85, 86, 119, 143, 159, 174, 180, 184, 184, 294, 462, 586, 586], "ζ = 1/2": [59, 68, 85, 85, 130, 142, 142, 178, 178, 192, 192, 315, 428, 583, 589]}, "(ζ, ζ, ζ)": {"ζ = 0": [0, 0, 0, 103, 103, 103, 155, 155, 155, 201, 201, 201, 595, 595, 595], "ζ = 1/8*": [49, 49, 66, 110, 110, 120, 135, 165, 165, 192, 192, 222, 577, 577, 597], "ζ = 1/4": [78, 78, 78, 88, 117, 117, 162, 162, 164, 209, 209, 258, 527, 527, 613], "ζ = 3/8*": [32, 66, 66, 86, 90, 90, 174, 174, 182, 249, 249, 271, 459, 459, 642], "ζ = 1/2": [-28, -28, -28, 93, 93, 93, 184, 184, 184, 266, 266, 266, 420, 420, 658]}}, "density_of_states": {"bin_width_cm-1": 40, "percent_of_modes": [1, 14, 21, 11, 21, 6, 4, 2, 0, 0, 1, 2, 3, 3, 8, 3, 0], "percent_imaginary": 0.1}, "mean_frequency_cm-1": null, "zero_point_energy_meV_per_atom": null, "vibrational_entropy_J_per_K_mol_atoms": null, "isochoric_heat_capacity_J_per_K_mol_atoms": null}, "structure": {"cell": {"a": 4.23}, "sites": [["Ba", "1a", 0, 0, 0], ["In", "1b", 0.5, 0.5, 0.5], ["O", "3c", 0, 0.5, 0.5]], "relaxed_in": "r²SCAN", "starting_structure": "a calculated one from the Materials Project"}, "ground_state": {"method": "r²SCAN", "program": "our DFT code", "energy_above_hull_meV_per_atom": 140, "magnetic_order": "ferromagnetic"}, "notes_on_the_results": {"notes": ["There are imaginary modes at 1 of the 5 wavevectors that were calculated. The lowest calculated mode is 28i cm⁻¹ at R. It has 100% of its kinetic energy on O. O moves furthest. So in r²SCAN the crystal would distort at 0 K, but that functional can invent such a mode in a magnetic metal. In our test it gave a stable ferromagnet (hcp Co) a mode of about 250i cm⁻¹ in two codes, where PBEsol has a real one at 266 cm⁻¹.", "The sums over the modes don't count as values, since they need every mode to be real. With every imaginary mode, which is 0.1% of all, taken as a real one of the same size, the sums over the zone give a mean frequency of 224 cm⁻¹, a zero-point energy of 41.7 meV per atom, and at 298 K an entropy of 31.4 and a heat capacity of 21.9 J/(K·mol of atoms). The lowest gap in the spectrum runs from 315 to 420 cm⁻¹.", "It's calculated as a metal, without LO–TO splitting, so if the real crystal has a gap, the top of each band of modes may be too low.", "The forces are those of its calculated ferromagnetic order at 0 K.", "The remaining notes are on the crystal's structure and ground state.", "The crystal's relaxation began in space group Amm2 with 10 atoms in the primitive cell, and ended within 0.03 Å of the higher symmetry of space group Pm-3m.", "The crystal's carriers and moments are those of holes in its anions' p bands. A functional without exact exchange spreads such holes too far, and so can a hybrid on the same symmetric structure. A real crystal would probably trap them, on single anions or in bonds between two, and not be a magnetic metal."]}, "run_times": {"this_property": ["Our DFT code, r²SCAN single point, 2 runs (5 atoms, spin-polarised): 23 s (12×12×12 k-mesh) and 30 s (3,456 k-points) on 4 vCPUs (AMD EPYC).", "Our DFT code, r²SCAN single point, 14 runs (spin-polarised): from 23 s (5 atoms, 12×12×12 k-mesh) to 2.3 min (20 atoms, 432 k-points) on 16 vCPUs (AMD EPYC), summing to 16 min.", "phonopy, phonon spectrum and thermal properties from given force constants (5 atoms): 1 s on 4 vCPUs (AMD EPYC).", "phonopy, phonon density of states from given force constants (5 atoms): 2 s on 4 vCPUs (AMD EPYC).", "phonopy, phonon dispersion from given force constants (5 atoms): 2 s on 4 vCPUs (AMD EPYC).", "Together these used 4.4 vCPU-hours."]}}